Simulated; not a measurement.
{"formula": "TiNb3", "space_group": "Fm-3m", "property": "orbital make-up of the electronic states", "method": {"name": "r²SCAN, with Löwdin's projections of the states", "program": "our DFT code", "known_error": "In our tests on 61 crystals, our DFT code and VASP agreed within 0.05 eV on a centre and 1 point on a share nine times in ten, but another choice of orbitals often changes a share by 10 to 60% of itself, and typically moves a centre by 0.1 eV, or by 0.3 for an early metal's d and 0.7 for a metal's p."}, "notes": ["Our DFT code projects the states on free atoms' orbitals, made orthogonal by Löwdin's method, and our own script averages over energy, so counts and shares are approximate.", "A shell's centre is the mean energy of the middle 80% of its filled states, over all its element's atoms, and its marks are the means around their 10% and 90% points. Its count includes its share of the bonds, so a formally empty shell has one too.", "Energies are from the Fermi level, and states are counted down to −17 eV. A shell may have gaps between its marks, so its centre is a mean and needn't be a level. Weight in a distant band can pull a mark far out, and the centre too.", "Densities of states are of both spins, and are converged to about 5%, except beside narrow peaks and in dips. Those at the Fermi level are averaged over about 0.1 eV, so beside a steep edge they take in its tail.", "The rest of the states lies in shells that aren't named, such as most elements' outer s, or in no orbital, as between the atoms. Most metals' empty p shells aren't projected on, so their neighbours' counts and shares take in part of that weight.", "The remaining notes are on the crystal's structure and ground state.", "r²SCAN can give a metal moments that are too large, or that the real one lacks, and can choose the wrong order."], "values": {"filled_shells": {"Ti 3d": {"electrons_per_atom": 2.8, "centre_eV": -1.26, "lower_mark_eV": -2.9, "upper_mark_eV": -0.2}, "Nb 4d": {"electrons_per_atom": 4.3, "centre_eV": -1.64, "lower_mark_eV": -3.2, "upper_mark_eV": -0.3}}, "states_at_the_fermi_level_per_eV_per_atom": 1.44, "mean_states_per_eV_per_atom_in_ranges_from_the_fermi_level": {"−1.5 to 0 eV": 1.51, "−0.3 to 0 eV": 1.61, "0 to 0.3 eV": 1.45, "0 to 1.5 eV": 0.81}, "shares_at_the_fermi_level_percent": {"Nb 4d": 61, "Ti 3d": 25, "the rest": 14}, "states_at_the_fermi_level_per_eV_per_atom_of_its_element": {"Ti 3d": 1.43, "Nb 4d": 1.18}}, "structure": {"cell": {"a": 6.584}, "sites": [["Ti", "4a", 0, 0, 0], ["Nb", "4b", 0.5, 0.5, 0.5], ["Nb", "8c", 0.25, 0.25, 0.25]], "relaxed_in": "r²SCAN", "starting_structure": "a calculated one from the Open Quantum Materials Database"}, "ground_state": {"method": "r²SCAN", "program": "our DFT code", "energy_above_hull_meV_per_atom": 43, "magnetic_order": "ferromagnetic"}, "notes_on_the_results": {"notes": ["Within 1.5 eV of the Fermi level the density of states, per eV and atom and averaged over about 0.1 eV, is highest (2.07) at −1.30 eV. It stays above half of that from −1.63 to +0.42 eV, which reaches beyond those 1.5 eV. Within 1.5 eV of the Fermi level it is lowest (0.39) at +1.25 eV."]}, "run_times": {"this_property": ["Our DFT code, r²SCAN single point with density of states (4 atoms, 9×9×9 k-mesh, 17×17×17 k-mesh for the density of states, spin-polarised): 31 s on 4 vCPUs (Intel Xeon)."]}}